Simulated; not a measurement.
{"formula": "CuScCl4", "space_group": "C2/c", "property": "orbital make-up of the electronic states", "method": {"name": "r²SCAN+rVV10, with Löwdin's projections of the states", "program": "our DFT code", "known_error": "In our tests on 61 crystals, our DFT code and VASP agreed within 0.05 eV on a centre and 1 point on a share nine times in ten, but another choice of orbitals often changes a share by 10 to 60% of itself, and typically moves a centre by 0.1 eV, or by 0.3 for an early metal's d and 0.7 for a metal's p."}, "notes": ["Our DFT code projects the states on free atoms' orbitals, made orthogonal by Löwdin's method, and our own script averages over energy, so counts and shares are approximate.", "A shell's centre is the mean energy of the middle 80% of its filled states, over all its element's atoms, and its marks are the means around their 10% and 90% points. Its count includes its share of the bonds, so a formally empty shell has one too.", "Energies are from the valence-band top, and states are counted down to −12 eV, or −17 for Sc 3d and Cl 3p. A shell may have gaps between its marks, so its centre is a mean and needn't be a level. Weight in a distant band can pull a mark far out, and the centre too.", "The shares of the highest filled and the lowest empty state are means over any states that are degenerate with them. Those within 0.3 eV can differ, since a flatter band nearby can outweigh that state.", "The rest of the states lies in shells that aren't named, such as most elements' outer s, or in no orbital, as between the atoms. Most metals' empty p shells aren't projected on, so their neighbours' counts and shares take in part of that weight.", "The d shell of Sc is wide enough to take in part of the neighbours' states, so its weight in the filled states can be too high.", "The remaining notes are on the crystal's structure and ground state.", "r²SCAN binds monovalent Cu in halides too weakly against divalent Cu and the metal, by 0.3 to 0.5 eV for each Cu atom in our tests against measurement. So it makes the real CuCl, CuBr and CuI unstable, and halides with less Cu too stable.", "r²SCAN+rVV10 puts Cu's and Ag's filled d levels too high, so such a compound's gap is typically 1 to 2 eV too narrow, and can close."], "values": {"filled_shells": {"Cu 3d": {"electrons_per_atom": 9.8, "centre_eV": -0.57, "lower_mark_eV": -2.2, "upper_mark_eV": -0.2}, "Sc 3d": {"electrons_per_atom": 1.5, "centre_eV": null, "lower_mark_eV": null, "upper_mark_eV": -1.7}, "Cl 3p": {"electrons_per_atom": 5.5, "centre_eV": -3.8, "lower_mark_eV": -5.2, "upper_mark_eV": -2.4}}, "shares_within_0.3_eV_of_the_valence_band_top_percent": {"Cu 3d": 72, "Cl 3p": 15, "Sc 3d": 3, "the rest": 9}, "shares_within_0.3_eV_of_the_conduction_band_bottom_percent": {"Sc 3d": 84, "Cl 3p": 9, "Cu 3d": 1, "the rest": 6}, "shares_of_the_highest_filled_state_percent": {"Cu 3d": 68, "Cl 3p": 22, "Sc 3d": 1, "the rest": 10}, "shares_of_the_lowest_empty_state_percent": {"Sc 3d": 83, "Cl 3p": 4, "the rest": 13}}, "structure": {"cell": {"a": 7.591, "b": 14.937, "c": 6.212, "beta": 127.94}, "sites": [["Cu", "4e", 0, 0.1584, 0.25], ["Sc", "4e", 0, 0.5691, 0.25], ["Cl", "8f", 0.2232, 0.3136, 0.7491], ["Cl", "8f", 0.2398, 0.4477, 0.2565]], "relaxed_in": "r²SCAN+rVV10", "starting_structure": "a calculated one from the Alexandria database"}, "ground_state": {"method": "r²SCAN+rVV10", "program": "our DFT code", "energy_above_hull_meV_per_atom": 58, "magnetic_order": "none"}, "notes_on_the_results": {"notes": ["Part of Sc 3d lies far down, among the s bands, which pull its lower mark down to −12.6 eV, and can pull its centre too, which comes out at −4.64 eV, so neither is given as a value."]}, "run_times": {"this_property": ["Our DFT code, r²SCAN+rVV10 single point with density of states (12 atoms, 5×5×5 k-mesh, 10×10×10 k-mesh for the density of states): 64 s on 16 vCPUs (Intel Xeon)."]}}